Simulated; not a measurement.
{"formula": "CaCr4(PO4)4", "space_group": "P1", "property": "band gap and magnetic moments under pressure", "method": {"name": "r²SCAN+U (U = 1 eV on Cr), from cells of slightly less and more volume with the shape and atoms relaxed, at 0 K", "program": "dft", "known_error": "In our tests of r²SCAN on nine mostly stiff crystals without moments, the gap's dE/d ln V was on average 1.0 eV from the measured one and its dE/dP 7 meV per GPa, though a soft crystal's error per GPa can be many times that, and those tests say nothing of a magnet's slopes."}, "notes": ["The remaining notes are on the crystal's structure and ground state.", "In our tests on oxides, the gap in r²SCAN with a U missed measured ones by 0.5 eV on average, and was about as often too wide as too narrow.", "r²SCAN+U can choose the wrong magnetic order, or give one to a crystal that really has none."], "structure": {"cell": {"a": 5.5, "b": 6.345, "c": 9.272, "alpha": 76.23, "beta": 82.15, "gamma": 78.3}, "sites": [["Ca", "1a", 0.0188, -0.0084, 0.0037], ["Cr", "1a", 0.0778, 0.4803, 0.0365], ["Cr", "1a", 0.2644, 0.5852, 0.4144], ["Cr", "1a", 0.6192, 0.2815, 0.2408], ["Cr", "1a", 0.8066, 0.3785, 0.6111], ["P", "1a", 0.138, 0.1399, 0.3616], ["P", "1a", 0.2491, 0.2858, 0.7293], ["P", "1a", 0.6364, 0.587, 0.9134], ["P", "1a", 0.7413, 0.7222, 0.2857], ["O", "1a", 0.057, 0.1324, 0.7365], ["O", "1a", 0.1161, 0.4977, 0.6257], ["O", "1a", 0.1386, 0.1934, 0.1867], ["O", "1a", 0.2066, 0.8972, 0.4161], ["O", "1a", 0.2405, 0.3041, 0.8936], ["O", "1a", 0.3308, 0.2633, 0.3975], ["O", "1a", 0.3656, 0.6622, 0.9746], ["O", "1a", 0.5152, 0.2178, 0.6689], ["O", "1a", 0.5443, 0.6089, 0.2438], ["O", "1a", 0.6451, 0.5451, 0.7605], ["O", "1a", 0.6953, 0.9692, 0.2167], ["O", "1a", 0.7619, 0.3663, 0.023], ["O", "1a", 0.7439, 0.6643, 0.4541], ["O", "1a", 0.8254, 0.7331, 0.9257], ["O", "1a", 0.8827, 0.2387, 0.4317], ["O", "1a", 0.9986, 0.6379, 0.2032]], "relaxed_in": "r²SCAN+U (U = 1 eV on Cr)", "starting_structure": "a calculated one from the Materials Project"}, "values": {"gap_slope_with_pressure_meV_per_GPa": -19.1, "gap_slope_with_log_volume_eV": 1.23, "least_direct_gap_slope_with_log_volume_eV": 1.39, "log_moment_slope_with_log_volume": 0.08, "hydrostatic_bulk_modulus_GPa": 64.1}, "ground_state": {"method": "r²SCAN+U", "program": "dft", "energy_above_hull_meV_per_atom": 96, "band_gap_eV": 0.91, "magnetic_order": "ferrimagnetic"}, "notes_on_the_results": {"notes": ["With 2% less and more volume (steps of 0.02 in ln V), and the shape and atoms relaxed, in the same magnetic order, the pressure changes by +1.34 and −1.22 GPa, which is a bulk modulus of 64.1 GPa. Each 1% of volume changes a by 0.50%, b by 0.21% and c by 0.28%, and the angles too.", "The r²SCAN+U gap changes by −25 meV when squeezed and by +24 meV when stretched, so dE/d ln V is 1.23 eV and dE/dP is −19.1 meV per GPa.", "The least direct gap changes by −25 meV when squeezed and by +31 meV when stretched, so its dE/d ln V is 1.39 eV and its dE/dP is −21.7 meV per GPa.", "The integral of the spin density's size, which is 0.57 μB per atom, changes by −0.18% when squeezed and by +0.16% when stretched, so d ln m/d ln V is 0.08."]}, "run_times": {"this_property": ["r²SCAN+U relaxation in a fixed cell, 9 runs (25 atoms, 144 k-points, spin-polarised): from 94 s (2 steps) to 5.2 min (6 steps) on 16 vCPUs (AMD EPYC), summing to 32 min.", "r²SCAN+U single point with band energies, 3 runs (25 atoms, 144 k-points, spin-polarised): from 72 s (bands at 69 k-points) to 79 s (bands at 63 k-points) on 16 vCPUs (AMD EPYC), summing to 3.7 min.", "Together these used 9.5 vCPU-hours."]}}